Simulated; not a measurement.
{"formula": "AgAlSe2", "space_group": "R-3m", "property": "orbital make-up of the electronic states", "method": {"name": "r²SCAN, with Löwdin's projections of the states", "program": "our DFT code", "known_error": "In our tests on 61 crystals, our DFT code and VASP agreed within 0.05 eV on a centre and 1 point on a share nine times in ten, but another choice of orbitals often changes a share by 10 to 60% of itself, and typically moves a centre by 0.1 eV, or by 0.3 for an early metal's d and 0.7 for a metal's p."}, "notes": ["Our DFT code projects the states on free atoms' orbitals, made orthogonal by Löwdin's method, and our own script averages over energy, so counts and shares are approximate.", "A shell's centre is the mean energy of the middle 80% of its filled states, over all its element's atoms, and its marks are the means around their 10% and 90% points. Its count includes its share of the bonds, so a formally empty shell has one too.", "Energies are from the valence-band top, and states are counted down to −12 eV, or −17 for Al 3p and Se 4p. A shell may have gaps between its marks, so its centre is a mean and needn't be a level. Weight in a distant band can pull a mark far out, and the centre too.", "The shares of the highest filled and the lowest empty state are means over any states that are degenerate with them. Those within 0.3 eV can differ, since a flatter band nearby can outweigh that state.", "These states are calculated without spin–orbit coupling, which would split Se 4p.", "The remaining notes are on the crystal's structure and ground state.", "r²SCAN puts Cu's and Ag's filled d levels too high, so such a compound's gap is typically 0.6 to 1.1 eV too narrow, and can close."], "caution": "Some of these results are doubtful; see the notes after them.", "structure": {"cell": {"a": 3.737, "c": 22.996}, "sites": [["Ag", "3a", 0, 0, 0], ["Al", "3b", 0, 0, 0.5], ["Se", "6c", 0, 0, 0.1075]], "relaxed_in": "r²SCAN", "starting_structure": "a calculated one from the Alexandria database"}, "values": {"filled_shells": {"Ag 4d": {"electrons_per_atom": 9.8, "centre_eV": -3.49, "lower_mark_eV": -4.5, "upper_mark_eV": -2.5}, "Al 3p": {"electrons_per_atom": 1.8, "centre_eV": null, "lower_mark_eV": null, "upper_mark_eV": -1.5}, "Se 4p": {"electrons_per_atom": 4.6, "centre_eV": -2.6, "lower_mark_eV": -5.6, "upper_mark_eV": -0.6}}, "shares_within_0.3_eV_of_the_valence_band_top_percent": {"Se 4p": 87, "Al 3p": 6, "Ag 4d": 5, "the rest": 2}, "shares_within_0.3_eV_of_the_conduction_band_bottom_percent": {"Se 4p": 12, "Ag 4d": 8, "Al 3p": 1, "the rest": 79}, "shares_of_the_highest_filled_state_percent": {"Se 4p": 89, "Ag 4d": 6, "Al 3p": 4, "the rest": 2}, "shares_of_the_lowest_empty_state_percent": {"Ag 4d": 9, "Se 4p": 5, "the rest": 87}}, "ground_state": {"method": "r²SCAN", "program": "our DFT code", "energy_above_hull_meV_per_atom": 104, "magnetic_order": "none"}, "notes_on_the_results": {"notes": ["Part of Al 3p lies far down, among the s bands, which pull its lower mark down to −13.3 eV, and can pull its centre too, which comes out at −6.15 eV, so neither is given as a value.", "The rest of the states lies in shells that aren't named, such as most elements' outer s, or in no orbital, as between the atoms. At the conduction-band bottom it is so large that the named shells are a poor description. Most metals' empty p shells aren't projected on, so their neighbours' counts and shares take in part of that weight.", "The remaining notes are on the crystal's structure and ground state.", "The crystal lies 104 meV per atom above another structure of this formula, a measured one (COD 1509160) in space group I-42d."]}, "run_times": {"this_property": ["Our DFT code, r²SCAN single point with density of states (4 atoms, 8×8×8 k-mesh, 17×17×17 k-mesh for the density of states): 7 s on 16 vCPUs (AMD EPYC)."]}}